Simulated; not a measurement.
{"formula": "Be3Mn4Si3O12Se", "space_group": "P-43n", "property": "dielectric response", "method": {"name": "r²SCAN+U (U = 1.7 eV on Mn) finite displacements for the vibrations and the Born charges, by forces and Berry phases, and HSE06 perturbation theory for the electronic permittivity, at 0 K, in its magnetic order and averaged over that order's domains", "program": "dft", "known_error": "In our tests of this method on magnetic insulators in which HSE06 gave a value, most of them with a U, the electronic permittivity was typically 5% from the measured one (12 crystals, whose mean errors reached 10%), and the static one typically 7% (15, many measured at room temperature, whose mean errors reached 21%)."}, "notes": ["Perturbation theory here doesn't take r²SCAN with spin, so the electronic permittivity is HSE06's, on the same structure.", "The indices and the reflectance, at normal incidence, hold well below the gap and above the vibrations, and the polarisability is by Clausius and Mossotti's relation.", "Tensors have x along a and y in the plane of a and b, and a Born tensor is that of the atom at its site's listed position, with a row for each direction of the field.", "The listed frequencies are harmonic, at Γ and transverse, with each degenerate set given once. Stability away from Γ wasn't calculated.", "The static permittivity is for a cell that keeps its shape, so it leaves out any part from a piezoelectric strain.", "The remaining notes are on the crystal's structure and ground state.", "In our tests on oxides, the gap in r²SCAN with a U missed measured ones by 0.5 eV on average, and was about as often too wide as too narrow.", "r²SCAN+U can choose the wrong magnetic order, or give one to a crystal that really has none."], "structure": {"cell": {"a": 8.351}, "sites": [["Be", "6c", 0.25, 0.5, 0], ["Mn", "8e", 0.1774, 0.1774, 0.1774], ["Si", "6d", 0.25, 0, 0.5], ["O", "24i", 0.0793, 0.3578, 0.6425], ["Se", "2a", 0, 0, 0]], "relaxed_in": "r²SCAN+U (U = 1.7 eV on Mn)", "starting_structure": "a calculated one from the Materials Project"}, "values": {"static_permittivity": 6.78, "electronic_permittivity": 3.05, "ionic_permittivity": 3.74, "refractive_index": 1.75, "principal_refractive_indices": [1.745, 1.745, 1.745], "birefringence": 0.0, "reflectance_below_the_gap": 0.074, "electronic_polarisability_Å3_per_formula_unit": 28.2, "static_permittivity_tensor": [[6.78, 0, 0], [0, 6.78, 0], [0, 0, 6.78]], "electronic_permittivity_tensor": [[3.05, 0, 0], [0, 3.05, 0], [0, 0, 3.05]], "born_charges_e": [{"site": "Be", "mean": 1.96, "tensor": [[1.98, 0, 0], [0, 1.94, -0.04], [0, 0.04, 1.94]]}, {"site": "Mn", "mean": 2.15, "tensor": [[2.15, 0.03, 0.11], [0.11, 2.15, 0.03], [0.03, 0.11, 2.15]]}, {"site": "Si", "mean": 3.14, "tensor": [[3.0, 0, 0], [0, 3.2, 0.3], [0, -0.3, 3.2]]}, {"site": "O", "mean": -1.87, "tensor": [[-2.09, 0.22, 0.06], [0.06, -1.82, -0.54], [0.1, -0.54, -1.71]]}, {"site": "Se", "mean": -1.4}], "infrared_active_frequencies_cm-1": [109, 139, 151, 158, 207, 243, 333, 359, 420, 511, 525, 559, 713, 748, 776, 912, 924, 946], "permittivity_that_each_adds": [0.13, 0.89, 0.28, 0.01, 0.19, 0.53, 0.03, 0.02, 0.05, 0.26, 0.37, 0.0, 0.27, 0.1, 0.1, 0.3, 0.13, 0.07], "other_optical_frequencies_cm-1": [76, 114, 126, 160, 179, 186, 205, 212, 212, 216, 249, 250, 273, 306, 308, 339, 365, 385, 442, 450, 511, 532, 570, 599, 603, 613, 676, 728, 746, 766, 901, 916, 923, 939, 958, 982, 1018], "highest_polar_longitudinal_frequency_cm-1": 1021}, "ground_state": {"method": "r²SCAN+U", "program": "dft", "energy_above_hull_meV_per_atom": 0, "magnetic_order": "antiferromagnetic"}, "notes_on_the_results": {"notes": ["Of the 3.74 that the ions add to the mean permittivity, 0.89 comes from the vibration at 139 cm⁻¹ (kinetic energy 59% O, 20% Mn and 18% Si), 0.53 from that at 243 cm⁻¹ (65% O and 25% Mn) and 0.37 from that at 525 cm⁻¹ (71% O, 15% Be and 11% Si). The lowest vibration that adds 0.1 or more is at 109 cm⁻¹ (47% Mn and 40% Se), and adds 0.13. The polar vibrations' mean frequency, weighted by what each adds and taken over inverse squares, is 206 cm⁻¹.", "The lowest optical vibration's kinetic energy is 48% Se and 46% Mn, and the highest one's 61% O and 37% Si.", "For comparison, the crystal was relaxed again and calculated wholly in PBEsol, with a U of 3.9 eV on Mn. Its volume there is 0.1% larger. Its gap on the k-mesh is then 3.38 eV. That gives a mean electronic permittivity of 3.31 and a static one of 7.02, with the lowest vibration at 75 cm⁻¹. That relaxation, and any run in PBEsol with phonons or Berry phases, count in this record's times, but not in its values."]}, "run_times": {"this_property": ["r²SCAN+U finite-difference Γ-point phonons with their ground state (46 atoms, 3×3×3 k-mesh, spin-polarised): 16 min on 16 vCPUs (AMD EPYC).", "r²SCAN+U single point with Berry-phase polarisation, 37 runs (46 atoms, 3×3×3 k-mesh, spin-polarised): 18 to 63 s each on 16 vCPUs, summing to 20 min.", "HSE06 single point (46 atoms, 4 k-points, spin-polarised): 31 s on 16 vCPUs (AMD EPYC).", "HSE06 DFPT permittivity and Born charges with their ground state (46 atoms, 4 k-points, further k-points of its own for the field's response, spin-polarised): 14 min on 32 vCPUs (Intel Xeon).", "PBEsol+U single point, 2 runs (46 atoms, spin-polarised): 19 s (3×3×3 k-mesh) and 44 s (5×5×5 k-mesh) on 16 vCPUs (AMD EPYC).", "PBEsol+U relaxation (46 atoms, 3×3×3 k-mesh, spin-polarised, 5 steps): 33 s on 16 vCPUs (AMD EPYC).", "PBEsol+U single point with band energies, 2 runs (46 atoms, 5×5×5 k-mesh, spin-polarised): 78 s (bands at 31 k-points) and 99 s (bands at 71 k-points) on 16 vCPUs (AMD EPYC).", "PBEsol+U DFPT Γ-point phonons, permittivity and Born charges with their ground state (46 atoms, 3×3×3 k-mesh, further k-points of its own for the field's response, spin-polarised): 6.8 min on 16 vCPUs (AMD EPYC).", "Together these used 20 vCPU-hours."]}}